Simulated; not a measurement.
{"formula": "Li3CeSb2", "space_group": "P-3m1", "property": "lattice thermal conductivity", "of": {"temperature_K": 300}, "method": {"name": "the phonons' Boltzmann equation with three-phonon, four-phonon and isotope scattering but none by spins, and wave-like tunnelling between branches, on forces from r²SCAN", "program": "The DFT code, phono3py 4.13 and FourPhonon 1.3, with our own scripts for the force constants", "known_error": "In our test of r²SCAN near 300 K on 44 crystals that are bonded in three dimensions, it lay typically 13% above single crystals' measured values and 50% above polycrystals', and one in ten was off by a factor of 2. None of those was a metal or a magnet, or held hydrogen."}, "notes": ["The crystal is taken as perfectly ordered, and any mixing of its elements on one kind of site, as in a solid solution, would usually lower the conductivity, and greatly if their masses differ widely.", "The conductivity is a mean over directions, for the perfect lattice as it is at 0 K, whether or not that survives to this temperature.", "The strongest bonds set the cubic forces' share, which says little of a loosely held atom.", "The carriers' medians are weighted by the heat that each mode carries, and that of the free path needn't be the product of the other two. These medians follow whichever modes still carry the heat, so more scattering can raise them.", "Branches are counted from the lowest at each wavevector.", "The phonons' mesh has 2,025 wavevectors, and a listed mode's share of the heat is that of all its equivalent wavevectors together. The modes nearest Γ also stand for the longer waves that the mesh misses, so their shares, and those of the lowest frequencies, depend on the mesh. The four-phonon rates are sampled at random, so the lifetime and share of a mode that is scattered mostly that way can be far off.", "Tunnelling between branches is in the conductivity, and is left out of the shares of the heat and of the medians.", "The heat capacity and the diffusivity too are the vibrations' alone.", "Wavevectors q are in the reciprocal axes of the conventional cell.", "The values leave out spin–orbit coupling.", "The remaining notes are on the crystal's structure and ground state.", "r²SCAN leaves the 4f electron of trivalent Ce at the Fermi level, which can make an insulator a metal. A partly filled 4f shell has several states in r²SCAN, and a calculation can end in one that is up to 0.1 eV per atom above the lowest.", "In our tests on intermetallic compounds and pnictides of trivalent Ce, HSE06 narrowed the gap in over a third, and widened it in most others. So the gap in r²SCAN can be too wide as well as too narrow.", "r²SCAN can choose the wrong magnetic order, or give one to a crystal that really has none."], "caution": "Some of these results are doubtful; see the notes after them.", "values": {"conductivity_W_per_m_K": 4.8, "conductivity_by_axis_W_per_m_K": {"a": 5.0, "b": 5.0, "c": 4.4}, "isotopically_pure_conductivity_W_per_m_K": 4.8, "conductivity_in_100_nm_grains_W_per_m_K": 3.1, "conductivity_by_axis_within_one_100_nm_grain_W_per_m_K": {"a": 3.5, "b": 3.5, "c": 2.5}, "frequency_below_which_heat_is_carried_in_100_nm_grains_cm-1": {"50%": 55, "90%": 100}, "percent_of_heat_by_the_lowest_three_branches_in_100_nm_grains": 84, "lattice_thermal_diffusivity_mm2_per_s": 2.9, "isochoric_heat_capacity_MJ_per_m3_K": 1.65, "heat_carriers": {"median_free_path_nm": 51, "median_speed_km_per_s": 2.3, "median_lifetime_ps": 23, "percent_of_heat_capacity_that_carries_half_the_heat": 1.6}, "frequency_below_which_heat_is_carried_cm-1": {"50%": 47, "90%": 87}, "percent_of_heat_by_frequency_cm-1": {"0 to 20": 5, "20 to 40": 25, "40 to 60": 40, "60 to 80": 17, "80 to 100": 6, "100 to 120": 4, "over 120": 3}, "percent_of_heat_by_branch": {"1": 31, "2": 30, "3": 28, "4": 2, "5": 2, "6": 2, "7 to 18": 5}, "modes_that_carry_the_most_heat": [{"branch": 2, "at": "q = (0, 1/15, 1/9)", "equivalent_wavevectors": 6, "frequency_cm-1": 19, "speed_km_per_s": 2.7, "lifetime_ps": 100, "percent_of_heat": 2.3}, {"branch": 3, "at": "q = (0, 0, 1/9)", "equivalent_wavevectors": 2, "frequency_cm-1": 21, "speed_km_per_s": 4.1, "lifetime_ps": 120, "percent_of_heat": 2.2}, {"branch": 3, "at": "q = (1/15, 1/15, 1/9)", "equivalent_wavevectors": 12, "frequency_cm-1": 44, "speed_km_per_s": 3.8, "lifetime_ps": 30, "percent_of_heat": 2.1}, {"branch": 3, "at": "q = (1/15, 0, 0)", "equivalent_wavevectors": 6, "frequency_cm-1": 24, "speed_km_per_s": 4.3, "lifetime_ps": 26, "percent_of_heat": 1.7}, {"branch": 1, "at": "q = (1/15, 0, 1/9)", "equivalent_wavevectors": 6, "frequency_cm-1": 20, "speed_km_per_s": 3.0, "lifetime_ps": 57, "percent_of_heat": 1.5}, {"branch": 3, "at": "q = (1/15, 1/15, 0)", "equivalent_wavevectors": 6, "frequency_cm-1": 39, "speed_km_per_s": 3.8, "lifetime_ps": 40, "percent_of_heat": 1.5}, {"branch": 3, "at": "q = (1/15, 0, 1/9)", "equivalent_wavevectors": 6, "frequency_cm-1": 27, "speed_km_per_s": 3.7, "lifetime_ps": 36, "percent_of_heat": 1.4}, {"branch": 3, "at": "q = (1/15, 0, 2/9)", "equivalent_wavevectors": 6, "frequency_cm-1": 44, "speed_km_per_s": 3.7, "lifetime_ps": 43, "percent_of_heat": 1.4}], "heat_capacity_weighted_anharmonic_linewidth_percent_of_frequency": 2.3, "cubic_forces_at_classical_thermal_displacements_percent_of_harmonic": 20, "four_phonon_percent_of_heat_carrying_phonons_scattering": 17, "tunnelling_percent_of_conductivity": 3}, "structure": {"cell": {"a": 4.619, "c": 7.419}, "sites": [["Li", "1a", 0, 0, 0], ["Li", "2d", "1/3", "2/3", 0.1426], ["Ce", "1b", 0, 0, 0.5], ["Sb", "2d", "1/3", "2/3", 0.7562]], "relaxed_in": "r²SCAN", "starting_structure": "a calculated one from the Materials Project"}, "ground_state": {"method": "r²SCAN", "program": "dft", "energy_above_hull_meV_per_atom": 0, "magnetic_order": "antiferromagnetic"}, "notes_on_the_results": {"notes": ["The force constants were fitted to the forces in 62 randomly displaced supercells, without the long-range forces of Born charges, which couldn't be calculated.", "The forces are those of the antiferromagnetic state that was calculated, at 0 K. Its spins then have less symmetry than the crystal, so the fit averages the force constants over their domains, and misses the harmonic forces by 1.9%. Heat that the spins carry is left out, and so is their scattering of phonons. That scattering would lower the lattice's part, above all where the spins are disordered. In our test at 300 K, MnF₂, MnO and MnTe, and NiO and Fe₂O₃ with a U, came out at 0.7 to 1.4 times their measured conductivities, but Cr₂O₃ at 3.4 times.", "The conductivity would be 21% higher without four-phonon scattering, and 2% higher in the relaxation-time approximation.", "Our own correction for the longest sound waves, which phono3py's mesh samples poorly, gives 7% of the conductivity.", "The grains' walls are taken to scatter every phonon. The conductivity in grains includes 0.12 W/(m K) of tunnelling, which was calculated again with the walls' scattering added to the modes' widths. The values by axis within one grain include tunnelling.", "By the fitted force constants, the lowest optical mode at Γ is 88 cm⁻¹, moving the atoms mostly perpendicular to c, with 97% of its kinetic energy on Sb; and the lowest mode of the waves that double the cell, at A, is 43 cm⁻¹, moving the atoms mostly perpendicular to c, with 53% of its kinetic energy on Sb and 45% on Ce. A mode can be low because its atoms are heavy, so these shares needn't show which atom is held most loosely.", "A separate calculation of its harmonic spectrum, by frozen waves, found no imaginary mode at its own wavevectors."]}, "run_times": {"this_property": ["Drawing of randomly displaced supercells: 1 s on 4 vCPUs (AMD EPYC).", "r²SCAN single point, 66 runs (spin-polarised): from 17 s (36 atoms, 8 k-points) to 1.7 min (60 atoms, 2×2×2 k-mesh) on 16 vCPUs (AMD EPYC), summing to 48 min.", "PBEsol+U single point, 4 runs (12 atoms, spin-polarised): from 10 s (24 k-points, light settings) to 4.5 min (36 k-points) on 4 vCPUs (AMD EPYC), summing to 6.5 min.", "PBEsol+U single point (12 atoms, 320 k-points, spin-polarised): 32 s on 16 vCPUs (AMD EPYC).", "PBEsol+U search for the lowest filling of the orbitals, 2 runs (12 atoms, 8 k-points, spin-polarised, light settings): 12 to 60 s each on 4 vCPUs (AMD EPYC).", "PBEsol+U relaxation (12 atoms, 144 k-points, spin-polarised, 6 steps): 58 s on 16 vCPUs (AMD EPYC).", "PBEsol+U single point with band energies, 2 runs (12 atoms, 320 k-points, spin-polarised): 27 s (bands at 34 k-points) and 42 s (bands at 252 k-points) on 16 vCPUs (AMD EPYC).", "phono3py and FourPhonon, phonon Boltzmann transport with three-phonon scattering and randomly sampled four-phonon processes, after a fit of force constants to given forces (6 atoms, 2,025 three-phonon q-points): 3.7 min on 16 vCPUs (AMD EPYC).", "Together these used 15 vCPU-hours."]}}